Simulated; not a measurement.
{"formula": "YOF", "space_group": "Pnma", "property": "dielectric response", "method": {"name": "r²SCAN perturbation theory, at 0 K", "program": "dft", "known_error": "In our tests against measurements, in r²SCAN, electronic permittivities of main-group and closed-shell compounds were typically 4% too high (65 crystals), and static ones under 20 were 4% off (85, mostly measured at room temperature)."}, "notes": ["The indices and the reflectance, at normal incidence, hold well below the gap and above the vibrations, and the polarisability is by Clausius and Mossotti's relation. A single permittivity is a mean over directions, and the single index and the reflectance follow from the mean electronic permittivity. The principal indices are listed lowest first, and the birefringence is their spread.", "Tensors have x along a and y in the plane of a and b, and a Born tensor is that of the atom at its site's listed position, with a row for each direction of the field.", "The listed frequencies are harmonic, at Γ and transverse, with each degenerate set given once. Stability away from Γ wasn't calculated.", "The remaining notes are on the crystal's structure and ground state.", "The gap in r²SCAN is typically 20 to 30% too narrow, by our tests."], "structure": {"cell": {"a": 7.617, "b": 3.798, "c": 5.41}, "sites": [["Y", "4c", 0.128, 0.25, 0.2118], ["O", "4c", 0.3605, 0.25, 0.4831], ["F", "4c", 0.3939, 0.25, 0.9834]], "relaxed_in": "r²SCAN", "starting_structure": "a calculated one from the Open Quantum Materials Database"}, "values": {"static_permittivity": 13.2, "electronic_permittivity": 3.29, "ionic_permittivity": 9.88, "refractive_index": 1.81, "principal_refractive_indices": [1.79, 1.813, 1.841], "birefringence": 0.051, "reflectance_below_the_gap": 0.084, "electronic_polarisability_Å3_per_formula_unit": 4.05, "static_permittivity_tensor": [[13.7, 0, 0], [0, 13.7, 0], [0, 0, 12.1]], "electronic_permittivity_tensor": [[3.29, 0, 0], [0, 3.39, 0], [0, 0, 3.2]], "born_charges_e": [{"site": "Y", "mean": 3.75, "tensor": [[3.75, 0, 0.46], [0, 3.85, 0], [0.31, 0, 3.64]]}, {"site": "O", "mean": -2.35, "tensor": [[-2.4, 0, -0.12], [0, -2.51, 0], [-0.15, 0, -2.13]]}, {"site": "F", "mean": -1.4, "tensor": [[-1.34, 0, -0.02], [0, -1.34, 0], [-0.08, 0, -1.51]]}], "infrared_active_frequencies_cm-1": [163, 213, 219, 231, 240, 248, 264, 366, 382, 456, 507, 538], "permittivity_that_each_adds": [0.06, 0.22, 0.03, 1.74, 2.57, 0.84, 2.48, 0.84, 0.87, 0.23, 0.01, 0.0], "other_optical_frequencies_cm-1": [117, 129, 138, 160, 163, 177, 215, 227, 241, 297, 325, 354, 359, 376, 380, 430, 440, 441, 449, 449, 556], "highest_polar_longitudinal_frequency_cm-1": 591}, "measured": ["Measured on YOF (orthorhombic): refractive index 1.76 (at 589 nm)."], "ground_state": {"method": "r²SCAN", "program": "dft", "energy_above_hull_meV_per_atom": 13, "magnetic_order": "none"}, "notes_on_the_results": {"notes": ["Of the 9.88 that the ions add to the mean permittivity, 2.57 comes from the vibration at 240 cm⁻¹ (kinetic energy 72% F and 23% Y), 2.48 from that at 264 cm⁻¹ (62% F, 25% Y and 13% O) and 1.74 from that at 231 cm⁻¹ (70% F and 26% Y). The lowest vibration that adds 0.1 or more is at 213 cm⁻¹ (58% F, 23% O and 19% Y), and adds 0.22. The polar vibrations' mean frequency, weighted by what each adds and taken over inverse squares, is 260 cm⁻¹.", "The lowest optical vibration's kinetic energy is 72% Y, 18% F and 10% O, and the highest one's 92% O.", "The structure's symmetry forbids piezoelectricity.", "The remaining notes are on the crystal's structure and ground state.", "The crystal lies 13 meV per atom above another structure of this formula, a measured one (COD 2106385) in space group R-3m."]}, "run_times": {"this_property": ["r²SCAN DFPT Γ-point phonons, permittivity and Born charges with their ground state (12 atoms, 60 k-points, further k-points of its own for the field's response): 20 s on 16 vCPUs (AMD EPYC)."]}}